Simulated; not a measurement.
{"formula": "Hf4SnC2Sb", "space_group": "P-6m2", "property": "optical response and colour of a metal", "method": {"name": "r²SCAN", "program": "dft", "known_error": "In our tests on 21 metals, its reflectance near 633 nm missed the measured one by 4 percentage points in the median, but by 19 to 28 in copper, TiN and AuAl₂, and in an earlier test by 38 in VN."}, "notes": ["The spectrum is that of independent particles, without local fields or spin–orbit coupling. The free electrons' damping isn't calculated, but taken as 0.1 eV. The transitions between bands are smeared by 0.1 eV, and their lifetimes, which would smooth peaks and dips, are left out.", "A reflectance is a flat surface's at normal incidence, and the colour is that of its mirror reflection in daylight. They and ε are means over polarisations. The film is free-standing and has that mean ε, and the sunlight is AM1.5G. The sphere is far smaller than the wavelength, and a value for a range is a mean over photon energy. The dip is the lowest clear local minimum from 390 to 750 nm, and its place is only rough.", "The lowest plasmon is taken as the first energy at which ε₁ rises through zero with an ε₂ under 2, or under 5 if that zero is sharp. The strongest peak of energy loss can lie far higher. Over 8 eV ε₁ often grazes zero, so the plasmon can be many eV wide, and another zero could have counted. Its energy hasn't been tested against measurement."], "structure": {"cell": {"a": 3.374, "c": 14.067}, "sites": [["Hf", "2g", 0, 0, 0.3398], ["Hf", "2h", "1/3", "2/3", 0.168], ["Sn", "1a", 0, 0, 0], ["C", "2i", "2/3", "1/3", 0.2537], ["Sb", "1d", "1/3", "2/3", 0.5]], "relaxed_in": "r²SCAN", "starting_structure": "a calculated one from the Open Quantum Materials Database"}, "values": {"unscreened_plasma_energy_of_free_electrons_eV": 4.87, "least_unscreened_plasma_energy_over_polarisations_eV": 2.81, "polarisation_of_plasmon_and_onset": "across c", "lowest_plasmon_eV": 18.87, "interband_onset_eV": null, "reflectance_percent": {"450 nm": 48, "550 nm": 45, "633 nm": 52, "650 nm": 53}, "permittivity_at_633_nm": {"ε1": -1.8, "ε2": 14}, "dip_in_reflectance": {"wavelength_nm": 520, "reflectance_percent": 44}, "interband_ε2": {"0.5 eV": 43, "0.75 eV": 37, "1 eV": 31, "1.25 eV": 28, "1.5 eV": 22, "2 eV": 13, "3 eV": 13, "5 eV": 11}, "plasmonic_quality_−ε1/ε2_at_633_nm": 0.13, "colour_CIELAB": {"L*": 74, "a*": 6, "b*": -1, "C*": 6}, "sunlight_absorbed_by_an_opaque_piece_percent": 43, "daylight_through_a_10_nm_film_percent": 34, "width_of_hyperbolic_range_eV": 0.0, "absorption_of_a_small_sphere_in_water_um2_per_um3": {"400 to 700 nm": 16, "700 to 1350 nm": 5.8}, "mean_interband_ε2_from_800_to_2500_nm": 31}, "ground_state": {"method": "r²SCAN", "program": "dft", "energy_above_hull_meV_per_atom": 41, "magnetic_order": "none"}, "notes_on_the_results": {"notes": ["The free electrons' plasma energy is 4.87 eV (5.6 across c and 2.8 along c). The plasmon is given for light polarised across c, where the crystal conducts best. That polarisation's ε₁ first rises through zero at 2.36 eV, but with an ε₂ of 12 that is too damped to count as a plasmon. The lowest zero that is sharp, or has little loss, is the plasmon at 18.87 eV.", "Up to 8 eV, the mean ε₂ of the transitions between bands has a local peak of 15 at 2.7 eV. For light polarised across c, the ε₂ of the transitions between bands is already over 1 at 0.3 eV, the lowest energy that is looked at, so no onset is given. A clear window, in which it stays under 1 just above the plasmon, is looked for only where the plasmon lies under 5 eV.", "At 633 nm, by axis, ε is −6.1 + 15i across c and 7.0 + 11i along c. Depending on the polarisation, it reflects 59% across c and 38% along c, a contrast of 20 points by the unrounded values.", "The absorption of a small sphere of it in water has no strong, clear peak between 0.5 and 5 eV, but rises to 44 μm² per μm³ by 5 eV. The sphere's plasmon needs ε₁ near −3.5 and a small ε₂.", "From 3.77 eV to 4.82 eV, ε₁ is negative for one polarisation and positive for another, and that is the widest of several such stretches. But to count as hyperbolic it has to be larger in size than ε₂ in both, and no such range is 0.05 eV wide. Within that stretch it comes nearest at 4.08 eV, where ε is −1.0 + 10i across c and 6.0 + 10i along c."]}, "run_times": {"this_property": ["r²SCAN single point with independent-particle optics (8 atoms, 507 k-points, 135 bands, k·p interpolation between the k-points): 94 s on 4 vCPUs (AMD EPYC)."]}}